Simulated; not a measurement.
{"formula": "Ba3U2PuO9", "space_group": "Cm", "property": "magnetic ground state among collinear orders", "method": {"name": "r²SCAN+U (U = 1 eV on uranium)", "program": "dft", "known_error": "On oxides and halides of Ce and uranium we have tested it on only two measured magnets, which are too few to give its error."}, "notes": ["The moments are spins alone, and a site's is that within a sphere whose radius is about 0.4 of its atom's shortest bond.", "A label such as U2 counts that element's sites, in the structure's order.", "The values with spin–orbit coupling rest on a further run, with no atom moved and the spins started along c. All the others leave it out. A small change in an actinide's spin doesn't show that the coupling matters little.", "A partly filled 5f shell has several states in r²SCAN, and a calculation can end in one that is up to 0.1 eV per atom above the lowest, with another gap and another ranking of the magnetic orders.", "The moments on uranium and plutonium are the spins alone, without the orbital moment, which opposes the spin and is usually as large or larger. The real moments on uranium and plutonium, and their order, may be quite different, or they may vanish. With five 5f electrons plutonium's real moment is about 1 μB at most, and with six it is zero, so a larger spin here doesn't mean a larger real moment.", "r²SCAN puts the filled 5f levels of plutonium too high and the empty ones too low, so the real gap may be much wider than r²SCAN's, as it was by 1.5 to 2 eV in our tests of three dioxides.", "The ground state's two gaps alone don't show whether spin–orbit coupling has inverted the bands.", "With spin–orbit coupling a gap in r²SCAN+U is usually too narrow, unless the bands are inverted, so it needn't be nearer the real one than the gap without.", "With a U, an order of the f orbitals can distort a crystal far more than it really does."], "caution": "Some of these results are doubtful; see the notes after them.", "structure": {"cell": {"a": 10.859, "b": 6.231, "c": 7.717, "beta": 90.27}, "sites": [["Ba", "2a", 0, 0, 0], ["Ba", "2a", 0.3258, 0, 0.3407], ["Ba", "2a", 0.6576, 0, 0.6628], ["U", "2a", 0.3327, 0, 0.8382], ["U", "2a", 0.666, 0, 0.1658], ["Pu", "2a", 0.0034, 0, 0.5004], ["O", "2a", 0.2003, 0, 0.6422], ["O", "2a", 0.4647, 0, 0.0468], ["O", "2a", 0.8552, 0, 0.2851], ["O", "4b", 0.1087, 0.2546, 0.3495], ["O", "4b", 0.2219, 0.2465, 0.9694], ["O", "4b", 0.4393, 0.2414, 0.7016]], "relaxed_in": "r²SCAN+U (U = 1 eV on uranium)", "starting_structure": "a calculated one from the Alexandria database"}, "values": {"magnetic_order": "ferromagnetic", "kind_of_order_is_decided_in_this_method": false, "net_moment_μB_per_formula_unit": 8.0, "magnetisation_T": 0.36, "site_moments_μB": {"U2": 1.61, "U1": 0.94, "Pu": 4.24, "O2": -0.04, "O5": -0.04, "O4": -0.04, "O6": -0.04, "O3": -0.03, "O1": -0.05}, "with_spin_orbit": {"sizes_of_spin_moments_μB": {"U": {"from": 0.88, "to": 1.51}, "Pu": 4.07}, "net_spin_moment_μB_per_formula_unit": 7.68}, "without_it_on_the_same_k_points": {"sizes_of_spin_moments_μB": {"U": {"from": 0.94, "to": 1.61}, "Pu": 4.24}, "net_spin_moment_μB_per_formula_unit": 8.0}, "list_of_orders": [{"order": "parallel spins", "energy_meV_per_magnetic_atom": 0}, {"order": "spins opposed in all of the U1–U2 pairs at 4.41 Å, none of the Pu–U1 pairs at 4.42 Å and none of the Pu–U2 pairs at 4.42 Å", "energy_meV_per_magnetic_atom": 0.9}, {"order": "spins opposed in 1/6 of the U1–U2 pairs at 4.41 Å, none of the Pu–U1 pairs at 4.42 Å and 1/4 of the Pu–U2 pairs at 4.42 Å", "energy_meV_per_magnetic_atom": 1.4}, {"order": "Pu opposed to U (spins opposed in none of the U1–U2 pairs at 4.41 Å, all of the Pu–U1 pairs at 4.42 Å and all of the Pu–U2 pairs at 4.42 Å)", "energy_meV_per_magnetic_atom": 13.9}, {"order": "spins opposed in all of the U1–U2 pairs at 4.41 Å, all of the Pu–U1 pairs at 4.42 Å and all of the Pu–U2 pairs at 4.42 Å", "energy_meV_per_magnetic_atom": 13.9}]}, "ground_state": {"method": "r²SCAN+U", "program": "dft", "energy_above_hull_meV_per_atom": 29}, "notes_on_the_results": {"notes": ["By their coarse meshes of k-points, the list's energies can be several meV off.", "The crystal's relaxation moved far from the starting structure.", "The crystal's relaxation began in space group P-3m1 with 15 atoms in the primitive cell, and didn't keep that symmetry.", "The magnetic order is undecided, since the lowest states are too close to rank with confidence. One of them has opposed spins and no net moment, and the values are for another. The pairs that O bridges at over 140° are U–O–U at 4.41 Å (154 to 160°); and Pu–O–U at 4.42 Å (161 to 165°) and 4.47 Å (158 to 163°).", "This is the lowest state found from 26 collinear starts. The list's distances and energies, per U or Pu atom, are from rougher runs with fewer k-points, on the structure relaxed from parallel spins. With the full k-points, and relaxed only where that promised a gain, the best other state lies 0.9 meV per U or Pu atom higher. The gap depends on the order: in r²SCAN+U and on the same k-points, another state, with opposed spins and no net moment, has a gap that is 0.15 eV wider. The list leaves out further states, from +2.9 up.", "The electrons with a U may settle in several states, and this is the lowest that a search found in this cell. The orbitals with a U have less symmetry than the starting structure, and the atoms were free to follow."]}}